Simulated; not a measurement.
{"formula": "ZrFe2SiC", "space_group": "Cmcm", "property": "altermagnetism and spin splitting", "method": {"name": "r²SCAN", "program": "dft", "known_error": "Its classing of a given order agreed with a second analysis for all 137 antiferromagnets in our tests, so it is as sure as the calculated order and structure."}, "notes": ["The remaining notes are on the crystal's structure and ground state.", "r²SCAN puts the magnetic metals Cr, Fe and Co too low in energy beside many of their compounds, so one that has been made can seem unstable, most of all where that element is among its competing phases.", "r²SCAN can give a metal moments that are too large, or that the real one lacks, and can choose the wrong order."], "values": {"is_altermagnet": false, "largest_spin_moment_within_a_sphere_μB": 1.78, "best_other_order_less_best_altermagnet_meV_per_magnetic_atom": -62}, "structure": {"cell": {"a": 3.41, "b": 10.677, "c": 6.883}, "sites": [["Zr", "4c", 0, 0.4622, 0.25], ["Fe", "8f", 0, 0.1649, 0.054], ["Si", "4c", 0, 0.738, 0.25], ["C", "4a", 0, 0, 0]], "relaxed_in": "r²SCAN", "starting_structure": "a calculated one, made by putting other elements into a structure from the Materials Project or the Crystallography Open Database and relaxing it with the learned potential PET-OMat"}, "ground_state": {"method": "r²SCAN", "program": "dft", "energy_above_hull_meV_per_atom": 99, "magnetic_order": "antiferromagnetic"}, "notes_on_the_results": {"notes": ["In the calculated order, spins are parallel out to 2.60 Å, and opposed in all of the Fe–Fe pairs at 2.70 Å and in none at 3.41 Å. The real crystal's pattern can be another.", "It isn't an altermagnet, since a translation takes one spin's atoms to the other's, which makes the two spins' bands the same at every k-point. Of the orders that were searched, the best altermagnet lies 62 meV per Fe higher. That compares the best order of each sort on the structure and k-points of the search's rougher runs, and so leaves out what each gains by relaxing."]}}